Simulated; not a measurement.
{"formula": "CoNi7", "space_group": "P-6m2", "property": "surface energy and work function", "of": {"face": "(0 0 0 1)", "terminations": ["4 Ni, with CoNi3 at 2.02 Å beneath it as cut", "CoNi3, with 4 Ni at 2.02 Å beneath it as cut"]}, "method": {"name": "r²SCAN on a slab", "program": "dft", "known_error": "In our r²SCAN tests on four faces of Fe and Ni, work functions were 0.25 to 1.0 eV too low, and Fe's mean surface energy matched measurement; other magnets' are untested."}, "notes": ["The slab was started in the crystal's magnetic order, and no other was tried at the face.", "The surface stress is rough: in our test on one face of a metal, it went from 0.8 to 1.9 N/m with the mesh and the thickness.", "The moments are sizes, for each element's outermost atoms, however deep those lie. Each is within a sphere whose radius is about 0.4 of its atom's shortest bond, so a change in that bond at the face changes the value by that alone.", "The cut breaks 43.0 Ni–Ni (2.47 Å) and 14.3 Co–Ni (2.47 Å) bonds per nm², for the two new faces together.", "The slab's two sides differ, so its energy and stress are their means, and any pair of numbers is in the order of the terminations.", "The slab is bare and stoichiometric. A learned potential (PET-OMat) chose its cut and starting positions, from which r²SCAN relaxed it, with its middle held. A reconstruction may have been missed, and no other thickness was tried.", "The remaining notes are on the crystal's structure and ground state.", "r²SCAN puts the magnetic metals Cr, Fe and Co too low in energy beside many of their compounds, so one that has been made can seem unstable, most of all where that element is among its competing phases.", "r²SCAN can give a metal moments that are too large, or that the real one lacks, and can choose the wrong order."], "caution": "The crystal's structure or ground state is in some doubt; see the notes after the results.", "values": {"mean_surface_energy_J_per_m2": 2.08, "work_function_eV": [4.92, 5.06], "mean_tensile_surface_stress_averaged_over_directions_N_per_m": 2.1, "outer_atoms_move_out_from_slab_middle_A": [{"Ni": -0.03}, {"Co": -0.05, "Ni": -0.03}], "moment_within_spheres_of_topmost_atoms_μB": [{"Ni": 0.85, "Co": 2.07}, {"Ni": 0.82, "Co": 2.07}], "their_moment_within_spheres_in_the_crystal_μB": [{"Ni": 0.79, "Co": 2.07}, {"Ni": 0.8, "Co": 2.07}]}, "structure": {"cell": {"a": 4.915, "c": 4.034}, "sites": [["Co", "1a", 0, 0, 0], ["Ni", "1d", "1/3", "2/3", 0.5], ["Ni", "3j", 0.4999, 0.5001, 0], ["Ni", "3k", 0.8335, 0.1665, 0.5]], "relaxed_in": "r²SCAN", "starting_structure": "a calculated one from the Alexandria database", "slab": {"atoms": 24, "thickness_A": 12.1, "surface_cell": {"a": 4.92, "b": 4.92, "gamma": 120.0}}}, "ground_state": {"method": "r²SCAN", "program": "dft", "energy_above_hull_meV_per_atom": 46, "magnetic_order": "ferromagnetic"}, "notes_on_the_results": {"notes": ["The remaining notes are on the crystal's structure and ground state.", "Another structure of this formula, one from Alexandria in space group Fm-3m, lies 35 meV per atom below the crystal."]}, "run_times": {"this_property": ["The learned potential PET-OMat, first guess at the structure, which DFT may not use (8 atoms): 9 s on 4 vCPUs (Intel Xeon).", "The learned potential PET-OMat, screening and relaxations of candidate slabs, 3 runs (at most 96 atoms): from 49 s (1 face) to 2.0 min (12 faces) on 16 vCPUs (AMD EPYC), summing to 4.5 min.", "r²SCAN relaxation in a fixed cell, 5 runs (spin-polarised, cell with vacuum): from 74 s (24 atoms, 64 k-points, 5 steps) to 6.3 min (32 atoms, 64 k-points, 5 steps) on 16 vCPUs (Intel Xeon), summing to 16 min.", "r²SCAN single point, 8 runs (spin-polarised): from 38 s (8 atoms, 2,057 k-points) to 8.2 min (32 atoms, 121 k-points, cell with vacuum) on 16 vCPUs (Intel Xeon), summing to 25 min.", "Together these used 12 vCPU-hours.", "These runs were for 5 cuts of its faces together."]}}